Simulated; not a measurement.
{"formula": "YScCF2", "space_group": "P3m1", "property": "large polarons", "method": {"name": "r²SCAN, by Fröhlich's model and Feynman's solution of it, from the band masses, the Born charges and the vibrations at Γ", "program": "dft", "known_error": "In our tests on six simple semiconductors and halides, the electrons' coupling lay within 20% of the value that follows from measurements in five (listed by Devreese, arXiv:cond-mat/0004497) and was half of it in CuCl (whose measured phonon we took from memory), and holes, edges of d or f bands and compounds of Pb, Bi or Po weren't tested."}, "notes": ["Masses are in electron masses, at the polar phonons' energy from each band edge, and α is the Fröhlich coupling. The model leaves out short-range forces, which can trap a carrier whatever its α.", "Here k is in the reciprocal vectors of the cell that is given.", "The remaining notes are on the crystal's structure and ground state.", "The gap in r²SCAN is typically 20 to 30% too narrow, by our tests."], "caution": "Some of these results are doubtful; see the notes after them.", "values": {"electron_frohlich_coupling": 1.56, "electron_polaron_binding_meV": 102, "electron_polaron_mass_m_e": 0.9, "hole_frohlich_coupling": null, "hole_polaron_binding_meV": null, "hole_polaron_mass_m_e": null, "mean_longitudinal_polar_phonon_meV": 64}, "structure": {"cell": {"a": 3.522, "c": 6.194}, "sites": [["Y", "1a", 0, 0, 0], ["Sc", "1b", "1/3", "2/3", 0.4204], ["C", "1c", "2/3", "1/3", 0.2208], ["F", "1a", 0, 0, 0.5801], ["F", "1b", "1/3", "2/3", 0.8148]], "relaxed_in": "r²SCAN", "starting_structure": "a calculated one from the Open Quantum Materials Database"}, "ground_state": {"method": "r²SCAN", "program": "dft", "energy_above_hull_meV_per_atom": 61, "magnetic_order": "none"}, "notes_on_the_results": {"notes": ["ε∞ is 6.43 and ε₀ is 27.1, and 1/ε∞ − 1/ε₀, as a mean over directions, is 0.122. The longitudinal polar modes that screen most lie between 38 and 77 meV.", "Electrons, at M: the conductivity mass is 0.65, and α uses ⟨√m⟩² = 0.73. Summed over the polar modes, α is 1.56, and with a mean phonon of 64 meV the length √(ħ/2mω) is 9.0 Å. The polaron is bound by 102 meV, and its mass is 0.90. With the band's anisotropy, the coupling is taken to add to the polaron's mass as α = 1.75 would in a round band. By direction and band, the masses run from about 0.35 to 1.8 or more, so one mass stands for them only roughly.", "Holes, at a point near k = (0, 0.04, 0.26): the conductivity mass is 2.7, and α uses ⟨√m⟩² = 4.1. Summed over the polar modes, α is 3.92, and with a mean phonon of 63 meV the length √(ħ/2mω) is 3.9 Å. The polaron is bound by 260 meV, and its mass is 10. With the band's anisotropy, the coupling is taken to add to the polaron's mass as α = 4.88 would in a round band. By direction and band, the masses run from about 1.1 to 32 or more, so one mass stands for them only roughly. So heavy a carrier, with so short a length, may really be a small polaron, which this model doesn't describe. None of these numbers for the holes counts as a value, since in r²SCAN another valley at Γ, or a flat stretch of the band, lies within 0.05 eV of their edge, and the model leaves that out.", "With so narrow a calculated gap, ε∞ and a light band's mass can be far off, and the polarons' values with them."]}, "run_times": {"this_property": ["r²SCAN DFPT Γ-point phonons, permittivity and Born charges with their ground state (5 atoms, 243 k-points, further k-points of its own for the field's response): 58 s on 4 vCPUs (Intel Xeon).", "r²SCAN single point with band energies, 5 runs (5 atoms, 196 k-points): from 5 s (bands at 3 k-points) to 9 s (bands at 197 k-points) on 4 vCPUs (Intel Xeon), summing to 36 s.", "Together these used 6.3 vCPU-minutes."]}}